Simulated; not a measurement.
{"material": "amorphous Ge₂₇Te₇₃", "nominal_atomic_percent": {"Ge": 27.0, "Te": 73.0}, "how_its_cells_were_made": "A learned potential (a NEP) cooled 6 melts of about 100 atoms (starting temperature 1200 K) at 0.7 to 2.1 K/ps, under 0.3 GPa, and another, PET-MAD, annealed them. VASP, in r²SCAN+rVV10 without spin, then relaxed each glass's atoms and volume at 0 K. The melts were cooled under a load, which was chosen to bring six trial glasses near their measured densities. So fast a quench leaves more disorder than a real glass has, and the composition may really crystallise or unmix.", "cell": "Number 3 of 6. One cell's values scatter about the glass's.", "atoms_in_the_cell": {"Ge": 27, "Te": 73}, "structure": {"method": "A learned potential's quench, last relaxed in r²SCAN+rVV10 by our DFT code.", "cubic_cell_side_angstrom": 15.202, "positions_angstrom": {"Ge": [[5.33, 5.06, 6.5], [9.36, 11.77, 1.22], [11.21, 11.52, 10.81], [6.53, 0.79, 1.07], [5.04, 6.4, 2.62], [14.72, 0.72, 7.2], [7.1, 1.46, 8.21], [12.47, 14.12, 2.35], [15.18, 13.53, 11.28], [11.53, 5.38, 10.08], [8.16, 11.49, 7.72], [6.79, 6.21, 9.9], [0.33, 6.1, 10.56], [3.2, 9.18, 4.04], [7.96, 4.06, 10.09], [5.51, 12.21, 0.41], [14.15, 8.13, 5.82], [14.2, 1.83, 0.23], [11.81, 8.44, 13.34], [12.63, 10.94, 4.04], [8.42, 5.95, 13.48], [2.66, 14.0, 7.9], [14.92, 11.23, 7.98], [6.73, 8.66, 5.22], [5.72, 11.69, 7.76], [13.67, 5.29, 14.12], [7.28, 4.41, 15.1]], "Te": [[7.67, 6.19, 5.96], [0.93, 2.35, 5.67], [5.33, 2.45, 6.33], [12.53, 10.09, 6.64], [5.35, 11.36, 10.3], [2.4, 11.92, 9.4], [13.34, 1.47, 2.78], [11.08, 6.66, 4.22], [11.43, 8.0, 10.83], [11.68, 4.09, 5.01], [8.73, 11.11, 13.9], [2.93, 11.62, 12.97], [3.27, 6.51, 0.7], [13.16, 14.4, 13.01], [11.6, 4.38, 0.15], [4.75, 9.52, 6.69], [12.13, 11.05, 13.37], [4.48, 2.36, 1.46], [9.89, 7.55, 14.96], [6.21, 14.33, 14.28], [13.61, 7.47, 3.33], [2.77, 1.21, 9.04], [0.44, 4.02, 0.07], [13.52, 5.99, 7.28], [10.42, 13.86, 12.06], [12.12, 0.94, 6.89], [7.38, 5.27, 2.34], [5.87, 8.9, 2.74], [1.92, 1.93, 13.06], [9.76, 13.52, 7.65], [8.09, 7.97, 8.46], [8.81, 14.85, 9.86], [10.41, 14.13, 0.74], [4.45, 5.79, 8.83], [13.66, 4.45, 11.54], [0.13, 11.37, 13.03], [4.86, 3.74, 14.33], [1.24, 9.18, 6.22], [1.55, 8.39, 1.92], [8.18, 10.36, 10.19], [6.23, 2.3, 10.7], [14.72, 8.6, 10.33], [0.48, 13.57, 6.38], [0.81, 5.25, 8.09], [6.33, 7.04, 12.31], [14.95, 1.48, 9.67], [3.56, 5.78, 4.72], [8.49, 2.1, 15.13], [2.3, 8.86, 10.05], [0.12, 11.29, 3.56], [11.79, 13.38, 4.71], [3.06, 11.94, 3.75], [8.84, 10.18, 5.58], [0.71, 15.12, 14.72], [7.93, 2.32, 4.6], [6.22, 10.12, 14.23], [14.31, 12.58, 1.26], [12.1, 1.9, 13.91], [2.25, 5.63, 12.2], [2.92, 8.65, 12.73], [14.11, 7.8, 14.42], [2.96, 11.84, 0.78], [10.33, 2.72, 2.99], [13.22, 12.84, 9.55], [3.4, 0.1, 11.52], [7.28, 15.07, 3.44], [0.94, 0.88, 3.36], [9.8, 4.23, 11.97], [4.95, 13.89, 6.6], [10.9, 9.88, 2.2], [7.04, 12.05, 2.55], [8.97, 3.45, 7.8], [12.09, 2.09, 9.4]]}}, "density": {"method": "The volume that VASP's r²SCAN+rVV10 gave after the learned potential's quench.", "known_error": "It was about 4% under the measured density in 32 chalcogenide glasses and films.", "g_per_cm3": 5.33}, "thermal_conductivity": {"method": "Calculated by the harmonic theory of Allen and Feldman, in r²SCAN+rVV10 without spin, by our plane-wave PAW DFT code. That relaxed the cell's atoms again at its volume, to 0.003 eV/Å, and found its force constants by perturbation theory, at 300 eV and Γ. They were interpolated to 4×4×4 wavevectors. The long-ranged forces of the Born charges are left out in this cell, where the filled and empty levels at that k-point, which may be a defect's, lie within 0.5 eV, and the levels there are smeared by 0.05 eV. A mode's diffusivity sums its couplings to the others by the heat flux, and we gave that sum's delta function a Gaussian's standard deviation of 0.28 meV, which is four spacings of the lower half of the modes. The modes have Bose–Einstein statistics, and the structure is frozen at every temperature. Anharmonicity, the long free paths of sound waves, any electrons' heat and a film's interfaces are left out.", "known_error": "It usually reads low, and it failed its check on changes. For about 35 chalcogenide glasses and films at room temperature, it gave a median of about 0.75 of the measured value, and 0.6 to 1.15 for eight in ten. Most bulk selenides read about 0.7, as did Ge₂Sb₂Te₅, the best-measured film, while one laboratory's films and two Te-rich glasses mostly read high. It followed the changes among bulk Ge–Ga–Se glasses, but among like tellurides it did worse than assuming none. Other temperatures are unchecked, and many such glasses soften or crystallise below 600 K.", "at_300_k_w_per_m_k": 0.124, "along_x_y_and_z_at_300_k_w_per_m_k": [0.125, 0.135, 0.112], "by_temperature_w_per_m_k": {"100 K": 0.117, "150 K": 0.121, "200 K": 0.123, "250 K": 0.124, "300 K": 0.124, "400 K": 0.125, "500 K": 0.125, "600 K": 0.125}}, "notes_on_the_results": {"remarks": ["1 of the 6 melts showed Bragg peaks at first, and ended amorphous only when cooled again, faster."]}, "run_times": ["r²SCAN+rVV10 relaxation, perturbation theory and Allen–Feldman sums in our DFT code (100 atoms): 3,383 s on 16 vCPUs (AMD EPYC)."]}